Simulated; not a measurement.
{"material": "amorphous SiO₂/largely crystalline HfO₂ with an oxide layer of 75% Sm and 25% P", "family": "dipole layers between amorphous silica and largely crystalline hafnia", "design": {"dopant": "Sm", "codopant": "P", "share": 25}, "added_cations_1e14_per_cm2": {"P": 1.81, "Sm": 5.44}, "method": "Learned potentials made this structure. NEP89 quenched the two films, and PET-MAD relaxed them, and then, with every mass set to 25 u, melted the middle of the stack at 5000 K, held it at 3200 K for 4.5 ps, cooled it to 1400 K in 9 ps and then to 100 K, and relaxed it. r²SCAN in our DFT code at 500 eV (PAW, Γ point, dipole correction) then relaxed it for up to 12 steps, towards 0.12 eV/Å. Atoms tagged 0 stayed where the potentials put them, and those tagged 2 moved as one body. The undoped stacks' and crystalline oxides' values were calculated beforehand in our DFT code, with the same PAW files. A threshold shift is the vacuum step of a blank, which is the same stack with a layer of HfO₂, less this stack's. The learned potential is poor for open 4f shells, so it melted Y in place of Sm, and only the DFT relaxation tells the two apart. There Sm is trivalent, with its 4f electrons held in the core, so their levels are left out of the gap. In trials with P alone, no chain of bonds joined the silica to the hafnia in 3 of 16 cells. The shift of such a cell is that of two separate faces with the oxide between them, and not of a bonded gate stack.", "check_against_measurements": "This method missed its check: for six elements, differences between mean shifts were 0.32 V off, where 0.25 was allowed and predicting no change gives 0.44. That supports a large change's direction, and not its size. The other quantities are unchecked. No measured shift was compared for P. No measured shift was compared for Sm.", "limits": "There is no silicon channel, gate metal or fixed charge, and the layer was put at the interface by hand. The potentials have no explicit long-range electrostatics. PET-MAD's energies favour large dipoles more than r²SCAN's do, so it probably exaggerates differences between layers. The slab's free faces can set its gap. The melt's height is fixed by an assumed volume for each oxide, which the added thickness mostly repeats.", "note": "This is one small glass. Its step scatters from glass to glass by 0.6 to 1.2 V, depending on the layer, so only the mean of many is a prediction. A state's shares are as our DFT code divides it among the atoms, and another division would give other shares.", "caution": "Some of these results are doubtful; see the notes after them.", "zero_of_the_shifts": "The blank only adds HfO₂ to HfO₂, which should shift nothing, yet its vacuum step lies 0.26 ± 0.05 V from that of the stack with no layer, for an unknown cause. So the zero of these shifts is unsure by about that much, and those from the blank were mostly more negative than the measured ones.", "threshold_shift_of_all_cells_V": {"mean": -0.531, "standard_error": 0.08, "cells": 126, "mean_from_the_stack_with_no_layer": -0.278}, "r2SCAN": {"vacuum_step_hafnia_less_silica_eV": -0.694, "slab_gap_eV": 4.162, "highest_filled_state_shares": {"Si": 0.0, "O": 0.95, "Hf": 0.04, "P": 0.0, "Sm": 0.01}, "lowest_empty_state_shares": {"Si": 0.04, "O": 0.57, "Hf": 0.03, "P": 0.01, "Sm": 0.34}, "threshold_shift_V": -1.101, "largest_force_left_eV_per_angstrom": 0.114, "dopants": {"P": {"effective_coordination_number": 3.97, "oxygen_bond_angstrom": 1.539, "share_of_its_oxygens_on_Si": 0.0, "share_of_its_oxygens_on_Hf": 0.5}, "Sm": {"effective_coordination_number": 5.06, "oxygen_bond_angstrom": 2.29, "share_of_its_oxygens_on_Si": 0.17, "share_of_its_oxygens_on_Hf": 0.61}}, "Si_O_Si_bridges": 46, "oxygens_on_one_Si": 4, "O_O_bonds": 0}, "structure_from_the_learned_potentials": {"cell_angstrom": [10.5, 10.5, 30.0], "elements": "Si O O Si O O Si O O O O O O O O O O O Si Si O Si O O O O Si Si O O Si O O Si Si O Si O Si Si O O O O Si Si O O O O O O O Si Si O O O Si Si Si O O Si O O O Si O O O Si O O O O Hf O O O O Hf O O O O Hf O O O O O O Hf O Hf O O Hf O O O O Hf Hf Hf Hf Hf O Hf Hf Hf Hf O Hf Hf Hf O Hf O O O O Hf O Hf O O O O O O O O O O Hf O O Hf O Hf O O P O O Sm Sm O O O O O P Sm O O O O O Sm O Sm Sm O", "tags": "0010011010001101100100001001101110110010011110000110110111001001011101011112112111121122221212222122122211212111212211221112211122121222112221121111111111111111111111", "positions_angstrom": [[9.808, 4.388, 6.272], [6.827, 3.411, 8.066], [9.646, 6.064, 12.424], [0.954, 9.727, 6.72], [6.502, 7.398, 5.724], [4.861, 6.66, 10.155], [2.985, 4.491, 9.389], [2.878, 5.903, 8.628], [8.662, 7.326, 10.091], [0.759, 0.532, 5.734], [5.803, 4.938, 6.276], [9.678, 7.114, 7.728], [9.781, 0.647, 15.309], [4.258, 0.69, 11.734], [9.866, 4.404, 7.887], [2.961, 8.299, 9.497], [1.698, 1.842, 11.546], [4.779, 7.23, 7.561], [6.358, 0.833, 6.708], [8.632, 0.227, 11.461], [8.28, 4.0, 5.878], [10.03, 7.358, 6.164], [0.396, 3.266, 5.779], [7.738, 0.859, 7.606], [6.426, 4.31, 10.584], [0.888, 8.255, 6.038], [6.811, 3.658, 6.47], [9.96, 6.736, 10.934], [2.118, 9.817, 11.446], [4.859, 0.7, 7.424], [0.109, 4.16, 9.278], [3.134, 7.362, 11.945], [5.485, 2.772, 12.434], [3.263, 0.778, 7.858], [5.837, 3.375, 9.346], [3.152, 4.831, 10.98], [3.914, 7.117, 8.904], [10.159, 9.804, 7.742], [5.686, 1.427, 11.509], [6.037, 6.415, 6.919], [4.265, 3.652, 8.885], [0.269, 3.556, 12.895], [5.82, 1.88, 9.956], [1.642, 3.689, 9.081], [4.052, 6.107, 11.478], [0.844, 1.93, 6.584], [7.196, 6.24, 8.078], [6.655, 10.052, 5.726], [10.175, 5.834, 5.598], [1.507, 5.878, 13.605], [0.09, 5.543, 10.069], [2.39, 1.992, 7.147], [0.666, 7.81, 11.0], [2.79, 0.72, 11.027], [7.415, 8.677, 6.121], [8.995, 9.395, 12.254], [10.026, 3.061, 10.323], [3.062, 0.911, 9.454], [9.21, 0.554, 8.253], [8.287, 7.394, 8.496], [0.1, 5.14, 13.447], [6.299, 2.237, 5.863], [8.869, 8.301, 5.476], [2.204, 8.287, 10.962], [10.222, 1.77, 7.784], [7.2, 4.247, 13.424], [7.051, 0.608, 11.78], [6.133, 4.266, 12.202], [7.6, 8.695, 7.763], [8.968, 0.326, 9.853], [2.43, 9.941, 7.388], [0.176, 2.453, 11.669], [6.381, 5.057, 20.91], [1.04, 1.227, 19.331], [6.203, 0.003, 20.896], [6.261, 8.998, 24.512], [6.608, 3.133, 14.999], [2.785, 10.483, 20.939], [2.763, 9.001, 24.514], [9.788, 5.584, 20.868], [10.421, 7.886, 19.86], [4.456, 0.978, 20.193], [8.102, 4.223, 19.175], [4.508, 6.595, 22.51], [4.672, 6.285, 19.374], [4.929, 3.908, 15.804], [4.506, 2.598, 24.086], [9.759, 6.559, 24.471], [1.009, 9.32, 22.701], [2.759, 3.746, 24.524], [8.017, 1.278, 19.398], [6.257, 1.305, 24.457], [5.666, 2.674, 20.227], [2.76, 10.435, 22.981], [1.002, 1.35, 22.501], [6.261, 10.436, 22.984], [4.505, 1.345, 22.5], [2.123, 1.245, 16.389], [9.761, 10.44, 22.987], [9.761, 9.003, 24.519], [2.456, 7.843, 20.354], [4.51, 9.318, 22.695], [8.01, 1.349, 22.505], [4.511, 7.852, 24.091], [1.102, 6.156, 20.057], [7.737, 2.852, 20.551], [1.007, 2.598, 24.091], [1.154, 9.558, 20.066], [6.254, 3.746, 24.514], [0.991, 2.645, 20.759], [7.984, 9.807, 20.085], [7.971, 6.194, 20.13], [8.012, 7.852, 24.091], [0.779, 6.239, 17.902], [6.258, 5.186, 22.99], [2.758, 5.187, 22.996], [4.515, 7.899, 20.36], [0.992, 4.043, 19.251], [1.01, 7.854, 24.096], [9.758, 1.307, 24.462], [2.373, 3.959, 16.185], [3.099, 2.708, 20.319], [0.055, 2.683, 17.165], [9.76, 5.189, 22.997], [8.013, 6.598, 22.509], [10.077, 8.01, 17.79], [9.634, 2.855, 21.112], [3.792, 1.314, 18.319], [8.01, 4.072, 22.704], [8.014, 9.32, 22.698], [2.74, 5.206, 20.932], [2.76, 6.559, 24.467], [9.799, 10.186, 20.902], [2.755, 1.304, 24.452], [1.009, 4.073, 22.709], [6.263, 6.556, 24.462], [2.111, 2.486, 18.037], [1.342, 9.234, 18.086], [4.505, 4.069, 22.699], [8.008, 2.6, 24.091], [9.757, 3.749, 24.523], [4.458, 4.382, 20.122], [6.972, 7.979, 20.218], [1.006, 6.6, 22.513], [6.254, 10.449, 15.58], [10.207, 4.855, 15.045], [8.827, 9.549, 18.232], [3.343, 10.044, 17.25], [9.492, 4.582, 17.537], [9.603, 1.368, 12.184], [4.455, 9.438, 19.134], [7.977, 3.196, 16.321], [3.846, 4.05, 18.076], [5.122, 5.514, 12.534], [3.773, 4.552, 16.598], [8.804, 1.145, 17.319], [8.622, 6.6, 18.218], [6.275, 1.212, 14.616], [4.843, 9.886, 15.659], [10.445, 7.933, 15.765], [6.722, 0.506, 16.923], [1.498, 6.257, 15.708], [3.675, 6.042, 16.384], [9.271, 9.291, 14.386], [0.67, 2.288, 15.179], [7.241, 9.414, 15.026]]}, "structure_after_r2SCAN": {"cell_angstrom": [10.5, 10.5, 30.0], "elements": "Si O O Si O O Si O O O O O O O O O O O Si Si O Si O O O O Si Si O O Si O O Si Si O Si O Si Si O O O O Si Si O O O O O O O Si Si O O O Si Si Si O O Si O O O Si O O O Si O O O O Hf O O O O Hf O O O O Hf O O O O O O Hf O Hf O O Hf O O O O Hf Hf Hf Hf Hf O Hf Hf Hf Hf O Hf Hf Hf O Hf O O O O Hf O Hf O O O O O O O O O O Hf O O Hf O Hf O O P O O Sm Sm O O O O O P Sm O O O O O Sm O Sm Sm O", "tags": "0010011010001101100100001001101110110010011110000110110111001001011101011112112111121122221212222122122211212111212211221112211122121222112221121111111111111111111111", "positions_angstrom": [[9.808, 4.388, 6.272], [6.827, 3.411, 8.066], [9.617, 6.171, 12.403], [0.954, 9.727, 6.72], [6.502, 7.398, 5.724], [4.863, 6.669, 10.146], [2.99, 4.497, 9.399], [2.878, 5.903, 8.628], [8.658, 7.34, 10.074], [0.759, 0.532, 5.734], [5.803, 4.938, 6.276], [9.678, 7.114, 7.728], [9.751, 0.545, 15.103], [4.236, 0.774, 11.758], [9.866, 4.404, 7.887], [2.98, 8.321, 9.473], [1.668, 1.86, 11.516], [4.779, 7.23, 7.561], [6.358, 0.833, 6.708], [8.603, 0.246, 11.409], [8.28, 4.0, 5.878], [10.03, 7.358, 6.164], [0.396, 3.266, 5.779], [7.738, 0.859, 7.606], [6.435, 4.356, 10.532], [0.888, 8.255, 6.038], [6.811, 3.658, 6.47], [9.964, 6.78, 10.909], [2.135, 9.84, 11.436], [4.859, 0.7, 7.424], [0.107, 4.175, 9.274], [3.159, 7.411, 11.926], [5.509, 2.853, 12.415], [3.263, 0.778, 7.858], [5.835, 3.388, 9.338], [3.17, 4.851, 10.982], [3.914, 7.117, 8.904], [10.159, 9.804, 7.742], [5.68, 1.476, 11.523], [6.037, 6.415, 6.919], [4.265, 3.652, 8.885], [0.205, 3.619, 12.745], [5.808, 1.906, 9.963], [1.642, 3.7, 9.097], [4.057, 6.137, 11.48], [0.844, 1.93, 6.584], [7.196, 6.24, 8.078], [6.655, 10.052, 5.726], [10.175, 5.834, 5.598], [1.519, 5.872, 13.413], [0.077, 5.54, 10.09], [2.39, 1.992, 7.147], [0.692, 7.831, 10.928], [2.786, 0.754, 11.024], [7.415, 8.677, 6.121], [8.969, 9.352, 12.045], [9.983, 3.036, 10.242], [3.071, 0.919, 9.451], [9.21, 0.554, 8.253], [8.287, 7.394, 8.496], [0.087, 5.18, 13.346], [6.299, 2.237, 5.863], [8.869, 8.301, 5.476], [2.223, 8.315, 10.934], [10.222, 1.77, 7.784], [7.291, 4.305, 13.306], [7.044, 0.644, 11.753], [6.172, 4.343, 12.148], [7.6, 8.695, 7.763], [8.951, 0.371, 9.824], [2.43, 9.941, 7.388], [0.138, 2.463, 11.594], [6.336, 5.085, 20.726], [1.001, 1.265, 19.148], [6.162, 0.027, 20.714], [6.222, 9.045, 24.311], [6.594, 3.102, 14.79], [2.752, 10.528, 20.743], [2.723, 9.048, 24.313], [9.753, 5.616, 20.659], [10.378, 7.947, 19.715], [4.425, 1.005, 20.005], [8.034, 4.237, 18.99], [4.468, 6.642, 22.308], [4.623, 6.305, 19.206], [4.951, 3.872, 15.631], [4.466, 2.644, 23.885], [9.72, 6.606, 24.27], [0.97, 9.367, 22.5], [2.72, 3.793, 24.322], [7.948, 1.274, 19.239], [6.218, 1.351, 24.256], [5.627, 2.697, 20.049], [2.72, 10.482, 22.779], [0.962, 1.396, 22.3], [6.222, 10.482, 22.783], [4.466, 1.392, 22.299], [2.176, 1.266, 16.171], [9.721, 10.486, 22.786], [9.722, 9.05, 24.317], [2.421, 7.893, 20.165], [4.471, 9.365, 22.494], [7.97, 1.395, 22.303], [4.472, 7.898, 23.889], [1.08, 6.23, 19.9], [7.695, 2.862, 20.368], [0.968, 2.644, 23.89], [1.111, 9.624, 19.9], [6.215, 3.793, 24.312], [0.949, 2.704, 20.558], [7.931, 9.808, 19.934], [7.924, 6.203, 19.941], [7.973, 7.898, 23.89], [0.796, 6.319, 17.783], [6.218, 5.233, 22.789], [2.719, 5.234, 22.795], [4.498, 7.913, 20.197], [0.951, 4.054, 19.007], [0.971, 7.9, 23.895], [9.718, 1.354, 24.26], [2.413, 4.011, 16.038], [3.06, 2.74, 20.111], [0.067, 2.618, 16.952], [9.72, 5.236, 22.796], [7.973, 6.644, 22.308], [10.043, 8.042, 17.66], [9.595, 2.906, 20.924], [3.769, 1.327, 18.138], [7.971, 4.118, 22.502], [7.974, 9.367, 22.497], [2.686, 5.224, 20.736], [2.72, 6.605, 24.266], [9.755, 10.241, 20.707], [2.716, 1.351, 24.25], [0.969, 4.12, 22.508], [6.223, 6.603, 24.26], [2.1, 2.49, 17.839], [1.265, 9.287, 17.917], [4.466, 4.116, 22.497], [7.968, 2.647, 23.89], [9.718, 3.795, 24.322], [4.423, 4.398, 19.954], [6.906, 7.986, 20.05], [0.966, 6.647, 22.312], [6.139, 10.43, 15.314], [10.225, 4.902, 14.926], [8.706, 9.511, 18.066], [3.352, 9.998, 17.042], [9.542, 4.601, 17.366], [9.593, 1.367, 12.143], [4.458, 9.452, 18.976], [7.964, 3.156, 16.081], [3.9, 4.032, 17.912], [5.144, 5.561, 12.519], [3.833, 4.546, 16.45], [8.717, 1.12, 17.117], [8.596, 6.641, 18.064], [6.27, 1.185, 14.353], [4.722, 9.888, 15.252], [10.461, 7.915, 15.657], [6.51, 0.484, 16.688], [1.618, 6.337, 15.569], [3.82, 6.04, 16.25], [9.198, 9.131, 14.226], [0.662, 2.222, 14.916], [7.13, 9.359, 14.854]]}, "notes_on_the_results": {"known_limit": "Where our DFT code holds a lanthanide's 4f shell in the core, it uses pslibrary's PAW files with an added f projector. That projector was set by agreement with VASP, so a repeat in VASP isn't wholly independent. "}, "run_times": ["melt and quench of 2 cells with the learned potential PET-MAD, 64 runs (166 atoms): 2,978 to 6,451 s each on 4 vCPUs (AMD EPYC, Intel Xeon).", "r²SCAN relaxation in our DFT code, 128 runs (166 atoms): 169 to 1,270 s each on 16 vCPUs (AMD EPYC, Intel Xeon).", "HSE06 single point in our DFT code, 3 runs (166 atoms): 434 to 578 s each on 16 vCPUs (AMD EPYC)."]}